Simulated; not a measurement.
{"formula": "Rb2PtBr6", "space_group": "Fm-3m", "property": "refractive index and optical absorption", "method": {"name": "r²SCAN+rVV10 by independent particles, moved to HSE06's gap, without excitons, local fields, phonons or spin–orbit coupling", "program": "dft", "known_error": "In our tests on 54 crystals with direct gaps over 1.2 eV, it missed the refractive index measured below the gap by 3% on average, while Abbe numbers were about a quarter too high, and absorption near the edge was often only half the measured."}, "notes": ["If p, d or f levels of Pt form a band edge, spin–orbit coupling mixes them, which can brighten a weak or forbidden transition, though not one that parity forbids.", "The onsets share the error of HSE06's gap. In our tests on nine compounds of Pd, Pt or Ir without moments, none an oxide, fluoride or chloride, HSE06 missed the measured gap by 0.3 eV on average, either way.", "The remaining notes are on the crystal's structure and ground state.", "In our tests on compounds of Rh, Ir, Pd, Pt or Au with oxygen or a halogen, the gap in r²SCAN+rVV10 was typically 30 to 50% narrower than HSE06's, which may itself be too wide."], "caution": "Some of these results are doubtful; see the notes after them.", "structure": {"cell": {"a": 10.348}, "sites": [["Rb", "8c", 0.25, 0.25, 0.25], ["Pt", "4a", 0, 0, 0], ["Br", "24e", 0.2399, 0, 0]], "relaxed_in": "r²SCAN+rVV10", "starting_structure": "a calculated one, made by putting other elements into a structure from the Materials Project or the Crystallography Open Database and relaxing it with the learned potential PET-OMat"}, "values": {"refractive_index_at_long_wavelengths": 2.11, "electronic_permittivity": 4.45, "refractive_index_at_589_nm": 2.29, "abbe_number": null, "onset_of_direct_absorption_at_1_per_μm_eV": 2.73, "onset_above_band_gap_eV": 0.65, "onset_of_direct_absorption_at_10_per_μm_eV": 2.89, "direct_absorption_at_589_nm_per_μm": 0, "efficiency_of_an_ideal_solar_cell_0.5_μm_thick_by_direct_absorption_percent": 7.5}, "ground_state": {"method": "r²SCAN+rVV10", "program": "dft", "energy_above_hull_meV_per_atom": 0, "magnetic_order": "none"}, "notes_on_the_results": {"notes": ["Every transition is moved up by 0.78 eV, which makes the least direct gap 2.11 eV, as in HSE06. The band gap in HSE06 is 2.08 eV, and without phonons nothing is absorbed between the two.", "The transition across r²SCAN+rVV10's least direct gap, at X, is forbidden or nearly so: its Kane energy 2|p|²/m is under 0.01 eV. The first transition at that point whose mean Kane energy is 1 eV or more lies 0.65 eV higher.", "Direct absorption that is under 1 per μm, but can still matter in a thick piece, begins at the least direct gap of 2.11 eV.", "Up to 9 eV, the mean ε₂, smoothed by 0.1 eV, has peaks of 5.1 at 3.5 eV, 1.5 at 4.5 eV and 4.4 at 5.4 eV.", "The index rises by 0.2471 from 656 to 486 nm, for an Abbe number of 5.2, which doesn't count, since the crystal absorbs at or near those wavelengths.", "Sunlight (AM1.5G) offers 12.9 mA/cm² above the band gap of 2.08 eV, of which a film 500 nm thick on a mirror, with no reflection at its front, absorbs 4.6. With only the radiative loss of a perfect absorber with that gap, a film's efficiency would be 7.5%.", "Spin–orbit coupling, which is left out, narrows the band gap by 0.05 eV, but hardly changes the least direct one."]}, "run_times": {"this_property": ["HSE06 single point (9 atoms, 4×4×4 k-mesh): 9 s on 16 vCPUs (AMD EPYC).", "r²SCAN+rVV10 single point with independent-particle optics (9 atoms, 4×4×4 k-mesh, 93 bands, k·p interpolation between the k-points): 28 s on 4 vCPUs (Intel Xeon).", "r²SCAN+rVV10 single point with independent-particle optics (9 atoms, 4×4×4 k-mesh, 1 k-point for the optics, 20 empty bands): 17 s on 4 vCPUs (Intel Xeon).", "Together these used 5.4 vCPU-minutes."]}}